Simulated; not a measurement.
{"formula": "YCu3O2(SeO3)2Cl", "space_group": "Pmmn", "property": "band gap", "method": {"name": "HSE06, without phonons or spin–orbit coupling", "program": "dft", "known_error": "In our tests on nine magnetic oxides of copper, HSE06's gap was always wider than the measured one, by 1.4 eV on average."}, "notes": ["The least direct gap is taken within one spin.", "HSE06's band edges were sought on its k-mesh, at points where the ground state's bands lie at or near their edges, and where its own levels pointed to a narrower gap. So a place that symmetry doesn't fix is usually taken from those bands, and is only rough.", "Excitations within a partly filled d shell can absorb light far below this gap.", "Coordinates of k are in the reciprocal axes of the conventional cell.", "The remaining notes are on the crystal's structure and ground state.", "r²SCAN can choose the wrong magnetic order, or give one to a crystal that really has none."], "caution": "The crystal's structure or ground state is in some doubt; see the notes after the results.", "structure": {"origin_choice": 2, "cell": {"a": 6.291, "b": 9.458, "c": 6.99}, "sites": [["Y", "2a", 0.25, 0.25, 0.2646], ["Cu", "2a", 0.25, 0.25, 0.795], ["Cu", "4c", 0, 0, 0], ["Se", "4e", 0.25, 0.5601, 0.591], ["Cl", "2b", 0.25, 0.75, 0.1437], ["O", "4e", 0.25, 0.1114, 0.9955], ["O", "4e", 0.25, 0.1199, 0.5753], ["O", "8g", 0.0384, 0.5877, 0.7396]], "relaxed_in": "r²SCAN", "starting_structure": "a calculated one from the Materials Project"}, "values": {"band_gap_eV": 3.36, "gap_type": "between opposite spins", "valence_top_at": "near k = (0, 0, 0.07)", "conduction_bottom_at": "zone-boundary point k = (0, 0, 0.5)", "least_direct_gap_eV": 3.52, "least_direct_gap_at": "Γ", "sizes_of_the_largest_moments_within_atomic_spheres_μB": {"Cu": 0.74, "O": 0.2}}, "ground_state": {"method": "r²SCAN", "program": "dft", "energy_above_hull_meV_per_atom": 0, "band_gap_eV": 1.03, "magnetic_order": "ferromagnetic", "kind_of_order_is_decided_in_this_method": false}, "notes_on_the_results": {"notes": ["The valence top is in the majority spin, and the conduction bottom in the other.", "The remaining notes are on the crystal's structure and ground state.", "The magnetic order is undecided, since the lowest states are too close to rank with confidence.", "The gap depends on the order: in r²SCAN and on the same k-points, another state, with opposed spins and no net moment, has a gap that is 0.11 eV wider."]}, "run_times": {"this_property": ["HSE06 single point with band energies (30 atoms, 24 k-points, bands at 7 k-points, spin-polarised): 82 s on 16 vCPUs (AMD EPYC)."]}}